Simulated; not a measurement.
{"formula": "PbAs2O6", "space_group": "P-31m", "property": "point defect", "of": {"defect": "Cl on O's site"}, "method": {"name": "DD-RSH-CAM supercell at one k-point, with the atoms held where r²SCAN left them after a search in PBEsol, and corrected for its size", "program": "VASP 6.6.1, with our DFT code for the band gap and the permittivities, and pydefect 0.10.1 for the correction", "known_error": "Seventeen donors' levels were 0.19 eV from measured ones on average, but the six deeper than 0.1 eV were 0.4 off and the worst 1.7."}, "notes": ["Charges from +1 to −3 were calculated, in a supercell of 72 atoms whose images lie 9.8 Å apart. There, at one mean-value k-point, away from Γ, VASP relaxed 20 defect structures with PBEsol, and then, with r²SCAN, the best at each charge that the defect held. A relaxation stops, often at its first step in the second functional, once it is predicted to gain under 4 meV more in the first or 8 meV in the second, and that gain is counted. One that runs out of steps may have up to 50 meV left. The size correction (after Kumagai and Oba) uses a static permittivity of 15 to 26 by axis.", "The study in r²SCAN has these doubts. A charge more negative than −1 would be unusual for this defect, and isn't counted. Its last electrons may be trapped on the host's atoms beside it. Whether a charge more negative than −1 is stable isn't known, since that turns on an energy that this method can't give. The hybrid ran only on its structures, so a level beside a charge of −3 isn't settled here either.", "Only the nearest neighbours are listed, so longer bonds may be left out.", "In our tests on nine oxides of Zn, Cd or main-group metals, DD-RSH-CAM's gap was always wider than the measured one, by 0.7 eV on average. So this gap may be too wide, and levels may lie nearer one edge or both than is given.", "The remaining notes are on the crystal's structure and ground state.", "The gap in r²SCAN is typically 20 to 30% too narrow, by our tests.", "With spin–orbit coupling a gap in r²SCAN is usually too narrow, so it needn't be nearer the real one than the gap without."], "caution": "Some of these results are doubtful; see the notes after them.", "structure": {"cell": {"a": 4.889, "c": 5.528}, "sites": [["Pb", "1a", 0, 0, 0], ["As", "2d", "1/3", "2/3", 0.5], ["O", "6k", 0.3841, 0, 0.3127]], "relaxed_in": "r²SCAN", "starting_structure": "a calculated one from the Materials Project"}, "values": {"host_band_gap_eV": 4.96, "stable_charges": [1, -1], "further_charges_may_be_stable": true, "transition_levels": [{"charges": "+1/-1", "above_valence_band_eV": 3.52, "below_conduction_band_eV": 1.43}]}, "ground_state": {"method": "r²SCAN", "program": "our DFT code", "energy_above_hull_meV_per_atom": 0, "magnetic_order": "none"}, "notes_on_the_results": {"notes": ["VASP then ran DD-RSH-CAM on five of the defect's structures and on the perfect cell, with the atoms held. Those are the states that were stable in r²SCAN or might become so, and the hybrid hasn't tested any other charge. The valence-band top is the perfect cell's highest level, moved by r²SCAN's step from its k-point to the true top, and the gap of 5.0 eV is DD-RSH-CAM's by our DFT code. These values leave out spin–orbit coupling, which narrows the ground state's gap by 0.17 eV. DD-RSH-CAM's share of exact exchange falls from 100% at short range to 24% at long range, which is the inverse of the crystal's electronic permittivity, and is half way between at 0.3 Å.", "As the Fermi level rises through the gap, the defect's charge seems to go from +1 to −1, then −3. (+1/−1) lies 3.52 eV above the valence-band top and 1.43 eV below the conduction-band bottom. It takes more than one electron at once (negative U), and there the charge 0 lies 0.34 eV higher. (−1/−3) isn't settled, and came out 3.56 eV above the valence-band top and 1.40 eV below the conduction-band bottom. It takes more than one electron at once (negative U), and there the charge −2 lies 0.40 eV higher.", "Counting from the valence-band top, the study from r²SCAN's energies, in HSE06's gap of 3.9 eV, has (+1/−1) at 2.67 eV; (−1/−3) at 2.73 eV. That puts (+1/−1) 1.19 eV and (−1/−3) 1.13 eV below HSE06's conduction-band bottom. Not all of that study's levels are settled.", "At a charge of +1, it has 2 As at 2.46 Å, 2 Pb at 2.71 to 3.17 Å and 5 O at 2.77 to 2.86 Å, where O had 2 As at 1.84 Å, 5 O at 2.36 to 2.63 Å and 1 Pb at 2.55 Å, and lies 0.7 Å off the site. At a charge of −1, it has 4 O at 2.60 to 2.95 Å, 2 Pb at 2.66 to 2.90 Å and 2 As at 2.70 to 2.80 Å, where O had 2 As at 1.84 Å, 1 Pb at 2.55 Å and 2 O at 2.63 Å, and lies 1.2 Å off the site. At a charge of −3, it has 2 Pb at 2.55 to 2.82 Å, 5 O at 2.71 to 3.07 Å and 2 As at 2.76 to 3.03 Å, where O had 2 As at 1.84 Å, 1 Pb at 2.55 Å and 2 O at 2.63 Å, and lies 1.2 Å off the site, and one O atom has moved 1.1 Å away from the defect's site.", "At a charge of −3, DD-RSH-CAM leaves a force of 1.5 eV/Å, net of any in the perfect cell, on an atom, so that state might gain up to some tenths of an eV by relaxing."]}, "run_times": {"this_property": ["Our DFT code, r²SCAN DFPT permittivity and Born charges with their ground state (9 atoms, 81 k-points, further k-points of its own for the field's response): 19 s on 4 vCPUs (AMD EPYC).", "Our DFT code, RPA@r²SCAN dielectric matrix at one q-point with its ground state (9 atoms, 2×2×2 k-mesh, 1,027 empty bands, 150 eV screening cutoff): 12 s on 16 vCPUs (Intel Xeon).", "Our DFT code, DD-RSH-CAM single point (9 atoms, 4×4×4 k-mesh): 21 s on 16 vCPUs (Intel Xeon).", "Our DFT code, DD-RSH-CAM's screened stand-in single point with band energies (9 atoms, 4×4×4 k-mesh, bands at 1 k-point): 21 s on 16 vCPUs (Intel Xeon).", "Our DFT code, r²SCAN single point (9 atoms, 81 k-points): 6 s on 4 vCPUs (Intel Xeon).", "Our DFT code, HSE06 single point with band energies (9 atoms, 4×4×4 k-mesh, bands at 1 k-point): 9 s on 16 vCPUs (Intel Xeon).", "Our DFT code, r²SCAN single point with band energies (9 atoms, 6×6×6 k-mesh, bands at 4 k-points): 6 s on 4 vCPUs (Intel Xeon).", "Our DFT code, r²SCAN DFPT Γ-point phonons, permittivity and Born charges with their ground state (9 atoms, 81 k-points, further k-points of its own for the field's response): 8 s on 16 vCPUs (AMD EPYC).", "pydefect, finite-size charge corrections, 25 runs: 2 to 5 s each on 4 vCPUs, summing to 75 s.", "Its runs, timed or not, include those on the perfect crystal, and the semilocal search for the defect's structures."]}}